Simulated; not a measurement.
{"formula": "RhGa2Sn", "space_group": "Cmcm", "property": "electric field gradients and quadrupole couplings", "method": {"name": "r²SCAN", "program": "dft", "known_error": "In our tests on 74 crystals, 83 quadrupole couplings of various elements lay typically 10% from the measured ones, and within 25% four times in five, though small ones can be far off."}, "notes": ["The gradients are for atoms at rest. Vzz is the tensor's principal value of largest size. A coupling is the size of eQVzz/h, for the isotope's tabulated quadrupole moment Q (Stone, IAEA, INDC(NDS)-0833, 2021).", "Spin–orbit coupling is left out, which can move the gradients at and beside Sn. In our tests it moved some heavy elements' by next to nothing, and Bi's in Bi₂Se₃ by over half.", "The remaining notes are on the crystal's structure and ground state.", "r²SCAN puts grey tin, the reference for Sn, about 0.1 eV per atom too far below white tin, the metal (against the real difference in Mehl et al., arXiv:2010.07168). So a metal's formation energy can be about 0.1 eV too high for each Sn atom, as our fit to measured intermetallics also finds, with a wide scatter. That changes its energy above the hull only where elemental Sn is a competing phase."], "caution": "Some of these results are doubtful; see the notes after them.", "values": {"sites": {"Rh": {"Vzz_1e21_V_per_m2": -3.39, "asymmetry": 0.83}, "Ga": {"Vzz_1e21_V_per_m2": -1.79, "asymmetry": 0.42, "Vzz_axis": "at 47° to its shortest bond (to Rh)", "isotope": "69Ga", "quadrupole_coupling_size_MHz": 7.39, "highest_NQR_line_MHz": 3.8}, "Sn": {"Vzz_1e21_V_per_m2": 26.1, "asymmetry": 0.72}}}, "structure": {"cell": {"a": 3.769, "b": 9.047, "c": 8.238}, "sites": [["Rh", "4c", 0, 0.2158, 0.25], ["Ga", "8f", 0, 0.3584, 0.5399], ["Sn", "4c", 0, 0.9275, 0.25]], "relaxed_in": "r²SCAN", "starting_structure": "a calculated one from the Alexandria database"}, "ground_state": {"method": "r²SCAN", "program": "dft", "energy_above_hull_meV_per_atom": 103, "magnetic_order": "none"}, "notes_on_the_results": {"notes": ["By Löwdin's projections, Ga's p orbital along the axis of Vzz holds 0.74 electrons, and the two across it 0.69 each on average. These counts move charge from anions to cations, so they compare only between sites with like neighbours, and to about 0.03 electron. In our tests an imbalance of under 0.2 electron followed the gradient poorly.", "At Rh and Sn, a coarser mesh of k-points may change the gradient by up to a quarter, or by 0.04 × 10²¹ V/m² where it is small.", "Where the asymmetry is near 1, Vzz's sign and axis say little."]}, "run_times": {"this_property": ["r²SCAN single point with electric field gradients, 2 runs (8 atoms): 12 s (1,512 k-points) and 25 s (2,916 k-points) on 16 vCPUs (AMD EPYC).", "r²SCAN single point (8 atoms, 640 k-points): 31 s on 4 vCPUs (AMD EPYC).", "Together these used 12 vCPU-minutes."]}}